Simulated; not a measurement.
{"formula": "SrPt4Ga6", "space_group": "P-6m2", "property": "plasma frequency and Fermi velocity", "method": {"name": "r²SCAN", "program": "The DFT code and BoltzTraP2 26.3.1", "known_error": "In our tests on 28 metals, its plasma frequencies missed the measured ones by 13% in the median and were mostly too high, most of all in the magnets Fe and FeSn, at 1.7 and 2.6 times the measured."}, "notes": ["BoltzTraP2 interpolated the bands from 252 irreducible k-points. The sums over the Fermi surface are at 300 K, without spin–orbit coupling. The plasma frequency is Drude's, unscreened. All electrons are taken to have one mean free path λ, which isn't calculated. Correlations that make electrons heavier are left out."], "structure": {"cell": {"a": 7.372, "c": 4.056}, "sites": [["Sr", "1a", 0, 0, 0], ["Pt", "1c", "1/3", "2/3", 0], ["Pt", "3k", 0.7954, 0.2046, 0.5], ["Ga", "3j", 0.5331, 0.4669, 0], ["Ga", "3k", 0.1972, 0.8028, 0.5]], "relaxed_in": "r²SCAN", "starting_structure": "a calculated one from the Alexandria database"}, "values": {"plasma_frequency_eV": 5.02, "rms_fermi_velocity_1e5_m_per_s": 6.6, "resistivity_times_mean_free_path_1e-16_ohm_m2": 14.4, "lowest_plasma_frequency_eV": 3.8, "highest_plasma_frequency_eV": 6.84, "resistivity_times_mean_free_path_along_best_axis_1e-16_ohm_m2": 8.75, "resistivity_times_mean_free_path_along_worst_axis_1e-16_ohm_m2": 21.2}, "ground_state": {"method": "r²SCAN", "program": "dft", "energy_above_hull_meV_per_atom": 8, "magnetic_order": "none"}, "notes_on_the_results": {"notes": ["The plasma frequency is 3.80 eV in the ab plane and 6.84 along c, with a root mean square of 5.02. On their own k-mesh, these sums have 0.39 states per eV and atom at the Fermi level.", "The resistivity times λ is 21.2 × 10⁻¹⁶ Ω m² in the ab plane and 8.75 along c, with a harmonic mean of 14.4."]}, "run_times": {"this_property": ["r²SCAN single point with band energies (11 atoms, 270 k-points, bands at 56 k-points): 29 s on 4 vCPUs (AMD EPYC).", "r²SCAN single point with band energies, 4 runs (11 atoms, 270 k-points): from 13 s (bands at 108 k-points) to 34 s (bands at 320 k-points) on 16 vCPUs (AMD EPYC), summing to 89 s.", "BoltzTraP2, band interpolation and Boltzmann transport, 3 runs (11 atoms, 6 bands): from 7 s (108 irreducible k-points) to 10 s (252 irreducible k-points) on 4 vCPUs (AMD EPYC), summing to 25 s.", "Together these used 27 vCPU-minutes."]}}